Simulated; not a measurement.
{"formula": "Rb3Li3Sb2", "space_group": "R-3m", "property": "orbital make-up of the electronic states", "method": {"name": "r²SCAN+rVV10, with Löwdin's projections of the states", "program": "our DFT code", "known_error": "In our tests on 61 crystals, our DFT code and VASP agreed within 0.05 eV on a centre and 1 point on a share nine times in ten, but another choice of orbitals often changes a share by 10 to 60% of itself, and typically moves a centre by 0.1 eV, or by 0.3 for an early metal's d and 0.7 for a metal's p."}, "notes": ["Our DFT code projects the states on free atoms' orbitals, made orthogonal by Löwdin's method, and our own script averages over energy, so counts and shares are approximate.", "A shell's centre is the mean energy of the middle 80% of its filled states, over all its element's atoms, and its marks are the means around their 10% and 90% points. Its count includes its share of the bonds, so a formally empty shell has one too.", "Energies are from the valence-band top, and states are counted down to −17 eV. A shell may have gaps between its marks, so its centre is a mean and needn't be a level. Weight in a distant band can pull a mark far out, and the centre too.", "The shares of the highest filled and the lowest empty state are means over any states that are degenerate with them. Those within 0.3 eV can differ, since a flatter band nearby can outweigh that state.", "These states are calculated without spin–orbit coupling, which would split Rb 4p and Sb 5p.", "The remaining notes are on the crystal's structure and ground state.", "The gap in r²SCAN+rVV10 is typically 20 to 30% too narrow, by our tests."], "caution": "Some of these results are doubtful; see the notes after them.", "values": {"filled_shells": {"Rb 4p": {"electrons_per_atom": 6.0, "centre_eV": -11.6, "lower_mark_eV": -12.1, "upper_mark_eV": -11.4}, "Sb 5s": {"electrons_per_atom": 1.7, "centre_eV": -7.38, "lower_mark_eV": -7.5, "upper_mark_eV": -6.9}, "Sb 5p": {"electrons_per_atom": 4.7, "centre_eV": -0.43, "lower_mark_eV": -1.1, "upper_mark_eV": -0.1}}, "shares_within_0.3_eV_of_the_valence_band_top_percent": {"Sb 5p": 91, "the rest": 9}, "shares_within_0.3_eV_of_the_conduction_band_bottom_percent": {"Sb 5s": 25, "Sb 5p": 10, "the rest": 64}, "shares_of_the_highest_filled_state_percent": {"Sb 5p": 95, "the rest": 5}, "shares_of_the_lowest_empty_state_percent": {"Sb 5s": 28, "Sb 5p": 3, "the rest": 69}}, "structure": {"cell": {"a": 6.43, "c": 23.896}, "sites": [["Rb", "3a", 0, 0, 0], ["Rb", "6c", 0, 0, 0.4002], ["Li", "9d", 0.5, 0, 0.5], ["Sb", "6c", 0, 0, 0.2473]], "relaxed_in": "r²SCAN+rVV10", "starting_structure": "a calculated one, made by putting other elements into a structure from the Materials Project or the Crystallography Open Database and relaxing it with the learned potential PET-OMat"}, "ground_state": {"method": "r²SCAN+rVV10", "program": "our DFT code", "energy_above_hull_meV_per_atom": 42, "magnetic_order": "none"}, "notes_on_the_results": {"notes": ["The highest energy at which Rb 4p holds most of the states is −11.34 eV, and the next band begins 3.80 eV above that.", "The rest of the states lies in shells that aren't named, such as most elements' outer s, or in no orbital, as between the atoms. At the conduction-band bottom it is so large that the named shells are a poor description. Most metals' empty p shells aren't projected on, so their neighbours' counts and shares take in part of that weight."]}, "run_times": {"this_property": ["Our DFT code, r²SCAN+rVV10 single point with density of states (8 atoms, 5×5×5 k-mesh, 10×10×10 k-mesh for the density of states): 16 s on 16 vCPUs (Intel Xeon)."]}}